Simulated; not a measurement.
{"formula": "TmAu3", "space_group": "Pmmn", "property": "surface energy and work function", "of": {"face": "(0 1 0)", "termination": "half a plane of Au, with TmAu at 1.52 Å beneath it as cut"}, "method": {"name": "r²SCAN on a slab", "program": "our DFT code", "known_error": "In our r²SCAN tests, work functions were 0.2 eV too low on average and up to 0.7 (37 faces of 16 crystals), and five elements' mean surface energies within 21% of measurement; compounds' are untested."}, "notes": ["The surface stress is rough: in our test on one face of a metal, it went from 0.8 to 1.9 N/m with the mesh and the thickness.", "The cut leaves half of one plane on each side, and a face that ends in a whole plane can have very different values.", "The cut breaks 23.8 Au–Au (2.94 to 3.10 Å) and 23.8 Tm–Au (2.95 to 3.04 Å) bonds per nm², for the two new faces together.", "The slab is bare and stoichiometric. A learned potential (PET-OMat) chose its cut and starting positions, from which r²SCAN relaxed it. A reconstruction may have been missed, and no other thickness was tried.", "The values leave out spin–orbit coupling.", "The remaining notes are on the crystal's structure and ground state.", "Tm is calculated as trivalent, with its 4f electrons held in the core, so their moment and levels are left out. Its PAW file is pslibrary's, regenerated with an added f projector that was set by agreement with VASP.", "The ground state's values with spin–orbit coupling are our DFT code's without it, plus the changes that VASP finds in r²SCAN, since our DFT code can't add it with our PAW files that hold 4f electrons in the core."], "caution": "The crystal's structure or ground state is in some doubt; see the notes after the results.", "structure": {"origin_choice": 2, "cell": {"a": 4.966, "b": 6.07, "c": 5.083}, "sites": [["Tm", "2a", 0.25, 0.25, 0.1557], ["Au", "2b", 0.25, 0.75, 0.1633], ["Au", "4e", 0.25, 0.5054, 0.6614]], "relaxed_in": "r²SCAN", "starting_structure": "a calculated one from the Materials Project", "slab": {"atoms": 48, "thickness_A": 18.2, "surface_cell": {"a": 4.97, "b": 10.17, "gamma": 90.0}}}, "values": {"surface_energy_J_per_m2": 1.14, "work_function_eV": 4.4, "tensile_surface_stress_averaged_over_directions_N_per_m": 1.0, "outer_atoms_move_out_from_slab_middle_A": {"Au": {"least": -0.23, "greatest": -0.02}}}, "ground_state": {"method": "r²SCAN", "program": "our DFT code", "energy_above_hull_meV_per_atom": 0, "magnetic_order_without_4f_moments": "none"}, "notes_on_the_results": {"notes": ["Another cut of this face gives 1.22 J/m², as the mean of its two sides.", "The remaining notes are on the crystal's structure and ground state.", "Learned potentials relaxed some other structures of this formula and put them higher, and DFT didn't calculate them, so one may still be lower."]}, "run_times": {"this_property": ["The learned potential PET-OMat, first guess at the structure, which DFT may not use (8 atoms): 9 s on 4 vCPUs (AMD EPYC).", "The learned potential PET-OMat, screening and relaxations of candidate slabs, 3 runs (at most 112 atoms): from 38 s (1 face) to 3.0 min (13 faces) on 16 vCPUs (AMD EPYC), summing to 4.5 min.", "Our DFT code, r²SCAN relaxation in a fixed cell, 4 runs (cell with vacuum, 5 steps): from 37 s (24 atoms, 48 k-points) to 2.0 min (48 atoms, 32 k-points) on 16 vCPUs (AMD EPYC), summing to 4.4 min.", "Our DFT code, r²SCAN single point, 8 runs: from 14 s (8 atoms, 11×11×11 k-mesh) to 1.7 min (48 atoms, 66 k-points, cell with vacuum) on 16 vCPUs (AMD EPYC), summing to 5.1 min.", "Together these used 3.7 vCPU-hours.", "These runs were for 4 cuts of its faces together."]}}